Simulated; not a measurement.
{"material": "HfO2 with Ce on 12.5% of the cation sites, as a (111) film at -2% biaxial strain", "series": ["HfO2 with n Ce on cation sites, in a cell of 32 formula units, as a (111) film at -2% strain: the number n changes", "Fluorite oxides with 4 Ce on cation sites, in a cell of 32 formula units, as a (111) film at -2% strain: the host changes", "HfO2 with 4 X on cation sites, in a cell of 32 formula units, as a (111) film at -2% strain: the element X changes", "HfO2 with 4 Ce on cation sites, in a cell of 32 formula units, as a (111) film: the strain changes"], "method": "Plane-wave PAW DFT in our DFT code, with static nuclei, in a neutral periodic cell of 32 formula units, Hf28Ce4O64. Structures were searched with the learned potential PET-MAD, which also proposed the steps, and relaxed on r²SCAN+rVV10's forces at the k-point (¼, ¼, ¼). Values in r²SCAN, PBEsol and LDA are each relaxed again in that functional, on its own lattice, and HSE06's are single points on the r²SCAN+rVV10 structures. Energies, gaps and charges are taken on four k-points that include Γ, after a search for lower electronic states, which also tries spin in the main method, and in the others if the gap is narrow. A gap is between the last filled and the first empty level there, a defect's included. The smooth cutoff is centred at 570 eV, or 510 eV in HSE06. The film is a bulk cell with no surfaces, whose plane is held at this strain from the same composition's stress-free polar phase (positive is tensile). It can stretch and shear out of that plane. The polar phase's long axis is a, its polar and spacer layers alternate along b, and its polar axis is c. Space groups are those of the pure oxides. Each phase was tested for a plateau by relaxing its atoms further, towards 0.001 eV/Å, and then its cell if they moved, and any fall of over 0.5 meV per formula unit was kept. The cations are in one fixed quasi-random arrangement. Coordinations are Hoppe's effective ones, with their weighted bond lengths. The search for the tetragonal phase leans against forms in which Hf and Zr lose their eighth bond, and of two searches for a sevenfold phase, one that keeps it whole is preferred to one that half collapses. Each rival phase is clamped to the same plane, in the lowest of the orientations that fit it best. The polar phase has the film's named orientation, and is listed again in its own lowest one, which is the fair match for its rivals. Lattices are in the first one's axes. The orientations that are tried follow the pure phase's shape and symmetry, so with dopants or vacancies an untried one can lie lower. The other methods keep the main one's orientations, which needn't be their lowest, as the functionals differ in how far they favour a denser one. A phase that wasn't found may last in an orientation that fits less well. Two cells' levels are lined up by the mean electrostatic potential at their O atoms. There is no vibrational, surface or interface energy.", "known_errors": ["The checks against measurements give mean differences, for r²SCAN+rVV10 unless another method is named. Our marks were set beforehand. A value's is in brackets, and changes between compositions or stresses have to be within 50% of their size, with 80% going the right way.", "The polar phase's lattice constants, against measured ones of HfO2 with Ce, Y or Zr and of ZrO2: 0.6% off on 16 values (mark 1%). This met our marks.", "The HSE06 gap, against a film of Hf0.5Zr0.5O2: 6% too high on 1 value (mark 10%). This met our marks.", "The tetragonal phase's energy over the monoclinic's at 0 K, against the heats of that change in hot HfO2 and ZrO2: 28% too high on 2 values (mark 30%); the change is 98% off. This missed our marks.", "Whether the dopants with which one lab found a high remanent polarisation (Y, La, Sr, Ba, Nd, Sm and Er) favour polar over monoclinic HfO2, at 6.25%, more than those with a low one (Al, Ga, In, Mg, Co and Ni): 42 of 42 pairs go the right way. This met our marks. The order within either group wasn't tested.", "Which way HfO2's phases move with more Y, Sr, Ba, Mg or Ce, against experiment: 5 of 6 go the right way. This met our marks. The wrong one is Mg's.", "Other dopants weren't checked, nor the effects of vacancies or strain.", "VASP's r²SCAN+rVV10 differs by 6% on 23 energies (of 36 meV per formula unit on average).", "In undoped crystals, on 33 energies (of 47 meV per formula unit on average), the differences from the RPA are 6% for r²SCAN+rVV10, 33% for r²SCAN, 13% for PBEsol, 35% for LDA and 50% for HSE06.", "A doped cell's stress-free phases are searched twice, the second time harder. So a lower form may remain.", "Another quasi-random arrangement of the dopants changed 84 energies between phases by 24% on average, and 28 meV per formula unit at most."], "doubts": ["Some of these results are doubtful; see the notes after them."], "energy_over_the_polar_phase_meV_per_formula_unit": {"antipolar orthorhombic (Pbca)": {"r²SCAN+rVV10": -14.8, "r²SCAN": -11.1, "PBEsol": -11.3, "LDA": -12.5, "HSE06": -9.8, "methods_agree_on_the_sign": "yes"}, "tetragonal (P4₂/nmc)": {"methods_agree_on_the_sign": "yes"}, "best-oriented polar": {"r²SCAN+rVV10": -0.3, "r²SCAN": -0.4, "PBEsol": -0.4, "LDA": -0.3, "HSE06": -0.5, "methods_agree_on_the_sign": "too close to tell"}}, "lowest_of_these": {"r²SCAN+rVV10": "antipolar", "r²SCAN": "antipolar", "PBEsol": "antipolar", "LDA": "antipolar", "HSE06": "antipolar"}, "changes": {"from": "HfO2 with Ce on 12.5% of the cation sites, as a (111) film at 0% biaxial strain", "the antipolar orthorhombic (Pbca) phase's energy over that of the polar phase in the film's named orientation, in meV per formula unit": {"r²SCAN+rVV10": -6.6, "r²SCAN": -6.7, "PBEsol": -5.8, "LDA": -5.6, "HSE06": -6.5, "methods_agree_on_the_sign": "yes"}, "the tetragonal (P4₂/nmc) phase's energy over that of the polar phase in the film's named orientation, in meV per formula unit": {"methods_agree_on_the_sign": "yes", "note": "In the other case the tetragonal cell has lost many of its eighth bonds."}, "the best-oriented polar phase's energy over that of the polar phase in the film's named orientation, in meV per formula unit": {"r²SCAN+rVV10": -0.3, "r²SCAN": -0.4, "PBEsol": -0.4, "LDA": -0.3, "HSE06": -0.5, "methods_agree_on_the_sign": "too close to tell"}, "the polar phase's gap, in eV": {"r²SCAN+rVV10": 0.09, "r²SCAN": 0.1, "PBEsol": 0.09, "LDA": 0.09, "HSE06": 0.12, "methods_agree_on_the_sign": "yes"}, "the polar phase's last filled and first empty levels, in eV": {"HSE06": [0.01, 0.13]}}, "phases": {"polar orthorhombic (Pca2₁)": {"search": "PET-MAD relaxed 17 starts, of which 17 kept this phase, and r²SCAN+rVV10 refined 1.", "r²SCAN+rVV10": {"a_b_c_A": [5.221, 5.042, 5.084], "angles_deg": [88.3, 88.5, 88.6], "volume_per_cation_site_A3": 33.42, "by_element": {"Ce": {"coordination": 6.8, "bond_A": 2.256, "bader_charge_e": 2.41}, "Hf": {"coordination": 6.8, "bond_A": 2.122, "bader_charge_e": 2.73}, "O": {"coordination": 3.4, "bond_A": 2.133, "bader_charge_e": -1.34}}, "mean_anion_shifts_from_fluorite_A": {"tetragonal_along_a": 0.335, "polar_along_c": 0.274, "antipolar_along_c": 0.276}, "mean_stress_in_the_plane_GPa": -7.8, "rms_shift_from_the_pure_phase_A": 0.11}, "r²SCAN": {"a_b_c_A": [5.237, 5.054, 5.1], "angles_deg": [88.3, 88.5, 88.6]}, "PBEsol": {"a_b_c_A": [5.215, 5.042, 5.083], "angles_deg": [88.3, 88.5, 88.6]}, "LDA": {"a_b_c_A": [5.167, 5.003, 5.042], "angles_deg": [88.3, 88.5, 88.6]}, "gap_eV": {"r²SCAN+rVV10": 2.39, "r²SCAN": 2.35, "PBEsol": 2.1, "LDA": 2.16, "HSE06": 4.0}}, "monoclinic (P2₁/c)": {"search": "PET-MAD relaxed 18 starts, of which 18 kept this phase, and r²SCAN+rVV10 refined 2.", "not_found": "In r²SCAN+rVV10 it distorted past our own limits for counting it as that phase. It ended 0.27 Å rms from the pure monoclinic phase, with 2 atoms over 0.7 Å from its sites, and 46% of the way to the tetragonal phase. That end lies at +16.2 meV per formula unit from the polar phase."}, "antipolar orthorhombic (Pbca)": {"search": "PET-MAD relaxed 20 starts, of which 20 kept this phase, and r²SCAN+rVV10 refined 2.", "r²SCAN+rVV10": {"a_b_c_A": [5.22, 5.025, 5.077], "angles_deg": [88.6, 88.6, 88.8], "volume_per_cation_site_A3": 33.26, "by_element": {"Ce": {"coordination": 6.8, "bond_A": 2.253, "bader_charge_e": 2.41}, "Hf": {"coordination": 6.8, "bond_A": 2.126, "bader_charge_e": 2.73}, "O": {"coordination": 3.4, "bond_A": 2.136, "bader_charge_e": -1.34}}, "mean_stress_in_the_plane_GPa": -7.1}, "r²SCAN": {"a_b_c_A": [5.232, 5.04, 5.093], "angles_deg": [88.5, 88.6, 88.8]}, "PBEsol": {"a_b_c_A": [5.214, 5.025, 5.076], "angles_deg": [88.5, 88.6, 88.8]}, "LDA": {"a_b_c_A": [5.17, 4.986, 5.033], "angles_deg": [88.5, 88.5, 88.8]}, "gap_eV": {"r²SCAN+rVV10": 2.5, "r²SCAN": 2.45, "PBEsol": 2.21, "LDA": 2.26, "HSE06": 4.1}, "last_filled_and_first_empty_levels'_shifts_from_the_polar_phase_eV": {"HSE06": [-0.12, -0.02]}}, "tetragonal (P4₂/nmc)": {"search": "PET-MAD relaxed 27 starts, of which 27 kept this phase, and r²SCAN+rVV10 refined 2.", "r²SCAN+rVV10": {"a_b_c_A": [5.26, 5.128, 5.136], "angles_deg": [86.8, 87.5, 87.3], "volume_per_cation_site_A3": 34.51, "by_element": {"Ce": {"coordination": 7.0, "bond_A": 2.281, "bader_charge_e": 2.41}, "Hf": {"coordination": 6.3, "bond_A": 2.126, "bader_charge_e": 2.73}, "O": {"coordination": 3.2, "bond_A": 2.141, "bader_charge_e": -1.34}}, "mean_stress_in_the_plane_GPa": 0.9, "rms_shift_from_the_pure_phase_A": 0.25, "share_of_Hf_and_Zr_with_eight_bonds_of_those_that_vacancies_allow": 0.18}, "r²SCAN": {"a_b_c_A": [5.295, 5.147, 5.155], "angles_deg": [86.7, 87.3, 87.0]}, "PBEsol": {"a_b_c_A": [5.26, 5.133, 5.141], "angles_deg": [86.7, 87.4, 87.2]}, "LDA": {"a_b_c_A": [5.166, 5.063, 5.074], "angles_deg": [87.2, 88.2, 88.0]}, "gap_eV": {"r²SCAN+rVV10": 2.43, "r²SCAN": 2.37, "PBEsol": 2.13, "LDA": 2.27, "HSE06": 3.98}, "last_filled_and_first_empty_levels'_shifts_from_the_polar_phase_eV": {"HSE06": [-0.1, -0.13]}}, "non-polar orthorhombic (Pbcn)": {"search": "PET-MAD relaxed 2 starts, of which 0 kept this phase, and r²SCAN+rVV10 refined 1.", "not_found": "In r²SCAN+rVV10 it relaxed to a structure nearer to the monoclinic phase. It ended 0.28 Å rms from the pure monoclinic phase, with 0 atoms over 0.7 Å from its sites, and 48% of the way to the tetragonal phase. That end lies at +9.9 meV per formula unit from the polar phase."}, "best-oriented polar": {"search": "PET-MAD relaxed 21 starts, of which 21 kept this phase, and r²SCAN+rVV10 refined 2.", "r²SCAN+rVV10": {"a_b_c_A": [5.222, 5.076, 5.051], "angles_deg": [88.3, 88.9, 88.3], "volume_per_cation_site_A3": 33.43, "by_element": {"Ce": {"coordination": 6.8, "bond_A": 2.256, "bader_charge_e": 2.41}, "Hf": {"coordination": 6.8, "bond_A": 2.122, "bader_charge_e": 2.73}, "O": {"coordination": 3.4, "bond_A": 2.133, "bader_charge_e": -1.34}}, "mean_stress_in_the_plane_GPa": -7.7}, "r²SCAN": {"a_b_c_A": [5.239, 5.092, 5.064], "angles_deg": [88.3, 88.9, 88.2]}, "PBEsol": {"a_b_c_A": [5.216, 5.076, 5.05], "angles_deg": [88.2, 88.8, 88.2]}, "LDA": {"a_b_c_A": [5.168, 5.034, 5.011], "angles_deg": [88.2, 88.8, 88.3]}, "gap_eV": {"r²SCAN+rVV10": 2.39, "r²SCAN": 2.34, "PBEsol": 2.1, "LDA": 2.16, "HSE06": 4.0}, "last_filled_and_first_empty_levels'_shifts_from_the_polar_phase_eV": {"HSE06": [0.0, 0.0]}}}, "r²SCAN+rVV10_structure_of_the_polar_phase": {"cell_A": [[10.44, 0.14, 0.16], [0.106, 10.082, 0.16], [0.106, 0.14, 10.166]], "fractional_positions": {"Ce": "0.0094 0.9978 0.0062; 0.2422 0.5014 0.2562; 0.5084 0.4995 0.5081; 0.4898 0.7536 0.7554", "Hf": "0.0140 0.0076 0.4991; 0.9830 0.2440 0.2493; 0.9833 0.2441 0.7493; 0.0157 0.5083 0.9979; 0.0121 0.5085 0.5045; 0.9828 0.7382 0.2514; 0.9825 0.7417 0.7444; 0.2358 0.0103 0.2523; 0.2308 0.0146 0.7477; 0.2651 0.2365 0.9933; 0.2649 0.2364 0.4982; 0.2321 0.5119 0.7508; 0.2668 0.7389 0.0053; 0.2646 0.7479 0.5023; 0.5195 0.0094 0.0002; 0.5162 0.0129 0.4944; 0.4830 0.2370 0.2396; 0.4839 0.2388 0.7499; 0.5143 0.5020 0.0002; 0.4866 0.7460 0.2497; 0.7351 0.0111 0.2505; 0.7361 0.0156 0.7465; 0.7672 0.2449 0.0014; 0.7706 0.2416 0.4971; 0.7335 0.5123 0.2493; 0.7391 0.5081 0.7530; 0.7654 0.7365 0.9981; 0.7663 0.7424 0.4984", "O": "0.1341 0.1471 0.1272; 0.1175 0.1496 0.3755; 0.1286 0.1488 0.6235; 0.1220 0.1520 0.8706; 0.0635 0.4092 0.1760; 0.1762 0.4088 0.4470; 0.0668 0.4150 0.6884; 0.1841 0.4102 0.9302; 0.1245 0.6528 0.1218; 0.1131 0.6488 0.3810; 0.1298 0.6483 0.6246; 0.1162 0.6456 0.8731; 0.0711 0.9109 0.2010; 0.1851 0.9185 0.4367; 0.0635 0.9151 0.6828; 0.1884 0.9056 0.9237; 0.3824 0.0999 0.1215; 0.3685 0.1051 0.3709; 0.3813 0.1106 0.6212; 0.3690 0.1019 0.8702; 0.3206 0.3316 0.1619; 0.4150 0.3435 0.4022; 0.3266 0.3491 0.6667; 0.4343 0.3362 0.9272; 0.3919 0.6128 0.1242; 0.3674 0.6228 0.3774; 0.3712 0.6126 0.6305; 0.3638 0.6018 0.8818; 0.3142 0.8389 0.1867; 0.4373 0.8459 0.4332; 0.3125 0.8510 0.6735; 0.4327 0.8422 0.9489; 0.6322 0.1440 0.1208; 0.6171 0.1496 0.3707; 0.6323 0.1572 0.6211; 0.6177 0.1455 0.8737; 0.5662 0.4106 0.1800; 0.6843 0.4063 0.4239; 0.5728 0.4110 0.7011; 0.6853 0.4104 0.9342; 0.6330 0.6468 0.1266; 0.6235 0.6544 0.3731; 0.6415 0.6414 0.6259; 0.6226 0.6388 0.8828; 0.5720 0.9139 0.1821; 0.6854 0.9145 0.4287; 0.5693 0.9313 0.6752; 0.6802 0.9046 0.9204; 0.8776 0.1150 0.1321; 0.8680 0.1053 0.3758; 0.8831 0.1083 0.6248; 0.8607 0.1136 0.8713; 0.8158 0.3440 0.1786; 0.9347 0.3428 0.4271; 0.8211 0.3451 0.6718; 0.9347 0.3409 0.9290; 0.8812 0.6067 0.1255; 0.8665 0.6056 0.3750; 0.8834 0.6094 0.6261; 0.8682 0.6015 0.8747; 0.8256 0.8501 0.1668; 0.9336 0.8409 0.4306; 0.8136 0.8433 0.6762; 0.9285 0.8302 0.9198"}}, "notes_on_the_results": {"doubts": ["The cell that is listed as tetragonal is so only on average. It has distorted with the cell's own period, and only 18% of the Hf and Zr that could have eight bonds keep them. An undistorted tetragonal phase would lie higher."]}, "run_times": ["one phase's search with PET-MAD, and its r²SCAN+rVV10 relaxations in our DFT code, 5 runs (96 atoms): 233 to 681 s each on 4 vCPUs (AMD EPYC).", "one phase's search with PET-MAD, and its r²SCAN+rVV10 relaxations in our DFT code, 5 runs (96 atoms): 189 to 419 s each on 8 vCPUs (AMD EPYC).", "tighter r²SCAN+rVV10 relaxations of the phases in our DFT code, 5 runs (96 atoms): 93 to 124 s each on 8 vCPUs (AMD EPYC 9755, Intel Xeon).", "one phase's r²SCAN+rVV10 relaxations in our DFT code as a clamped film, with starts and steps from PET-MAD, 6 runs (96 atoms): 247 to 814 s each on 8 vCPUs (AMD EPYC 9755, Intel Xeon, Intel Xeon 6975P-C).", "r²SCAN+rVV10 single points in our DFT code, with a search for lower electronic states and Bader charges (96 atoms): 2,882 s on 8 vCPUs (AMD EPYC 9755).", "the phases, bands and saddle relaxed again in r²SCAN, in our DFT code, with steps from PET-MAD (96 atoms): 3,388 s on 8 vCPUs (AMD EPYC 9755).", "tighter r²SCAN relaxations of the phases in our DFT code (96 atoms): 357 s on 8 vCPUs (AMD EPYC 9755).", "r²SCAN single points in our DFT code, with a search for lower electronic states (96 atoms): 1,316 s on 8 vCPUs (AMD EPYC 9755).", "the phases, bands and saddle relaxed again in PBEsol, in our DFT code, with steps from PET-MAD (96 atoms): 2,120 s on 8 vCPUs (AMD EPYC 9755).", "tighter PBEsol relaxations of the phases in our DFT code (96 atoms): 303 s on 8 vCPUs (AMD EPYC 9755).", "PBEsol single points in our DFT code, with a search for lower electronic states (96 atoms): 571 s on 8 vCPUs (AMD EPYC 9755).", "the phases, bands and saddle relaxed again in LDA, in our DFT code, with steps from PET-MAD (96 atoms): 2,187 s on 8 vCPUs (AMD EPYC 9755).", "tighter LDA relaxations of the phases in our DFT code (96 atoms): 187 s on 8 vCPUs (AMD EPYC 9755).", "LDA single points in our DFT code, with a search for lower electronic states (96 atoms): 529 s on 8 vCPUs (AMD EPYC 9755).", "HSE06 single points in our DFT code, with a search for lower electronic states, 2 runs (96 atoms): 101 to 105 s each on one H100."]}